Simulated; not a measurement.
{"formula": "K2ThF6", "space_group": "P-62m", "property": "spin–orbit splittings at the band edges", "method": {"name": "r²SCAN with spin–orbit coupling", "program": "dft", "known_error": "In our tests on 11 semiconductors with no atom heavier than tellurium, r²SCAN's split-off energies were typically 5% under the measured ones (in Carrier and Wei, arXiv:cond-mat/0403409), while its gaps are usually too narrow, and its spin splittings have had only one test against measurement (Sakano et al., arXiv:1205.3005)."}, "notes": ["The bands, and so the gap, were made self-consistent with spin–orbit coupling, with no atom moved.", "Coordinates of k are in the reciprocal axes of the conventional cell.", "The remaining notes are on the crystal's structure and ground state.", "The gap of a halide in r²SCAN is typically 25 to 35% too narrow, by our tests."], "caution": "The crystal's structure or ground state is in some doubt; see the notes after the results.", "structure": {"cell": {"a": 6.56, "c": 3.819}, "sites": [["K", "2c", "1/3", "2/3", 0], ["Th", "1b", 0, 0, 0.5], ["F", "3f", 0.2298, 0, 0], ["F", "3g", 0.6506, 0, 0.5]], "relaxed_in": "r²SCAN", "starting_structure": "a calculated one from the Materials Project"}, "values": {"r²SCAN_gap_without_the_coupling_eV": 7.25, "r²SCAN_gap_with_the_coupling_eV": 7.17, "valence_top_at": "near k = (0.33, 0.33, 0.37)", "conduction_bottom_at": "Γ", "valence_spin_splitting_meV": 29, "conduction_spin_splitting_meV": 0, "conduction_spin_splitting_coefficient_α_eV_Å": "under 0.05"}, "ground_state": {"method": "r²SCAN", "program": "dft", "energy_above_hull_meV_per_atom": 0, "magnetic_order": "none"}, "notes_on_the_results": {"notes": ["Without the coupling, neither edge is a threefold level that lies clear of the other bands, so no split-off energy is given.", "Spins at the valence edge: the band's two branches lie 29 meV apart. The edge is a valley away from the k-points at which time reversal makes them meet, so it has no linear coefficient. Of such points the band comes nearest to the edge at L, 44 meV lower, near which its branches part by 2αk, with α of 0.14 eV Å along [0 0 1] and next to nothing across it.", "Spins at the conduction edge: the band's two branches lie within 1 meV of each other. Near Γ they have no splitting that is linear in k, or one with a coefficient under 0.05 eV Å.", "The remaining notes are on the crystal's structure and ground state.", "Learned potentials relaxed some other structures of this formula and put them higher, and DFT didn't calculate them, so one may still be lower."]}, "run_times": {"this_property": ["r²SCAN+SOC single point with band energies (9 atoms, 96 k-points, with a search for the band edges over many further k-points): 13 s on 16 vCPUs (AMD EPYC)."]}}